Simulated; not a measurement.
{"formula": "Pd(IO3)2", "space_group": "Pbca", "property": "effective masses", "method": {"name": "r²SCAN+rVV10 without spin–orbit coupling or phonons, as the bare bands' conductivity masses, averaged over each edge's carriers at 300 K", "program": "The DFT code and BoltzTraP2 26.3.1"}, "notes": ["The layers lie in the ab plane.", "A carrier's mass is the harmonic mean over directions.", "The distance to the next band is the least at one k-point, among the states within 0.1 eV of the edge.", "Spin–orbit coupling on its heavy atoms can change the masses markedly.", "Values are capped at 50 mₑ. A heavier mass is only rough, and the interpolation's noise can make it far too light.", "Coordinates of k are in the reciprocal axes of the conventional cell.", "The remaining notes are on the crystal's structure and ground state.", "In our tests on compounds of Rh, Ir, Pd, Pt or Au with oxygen or a halogen, the gap in r²SCAN+rVV10 was typically 30 to 50% narrower than HSE06's, which may itself be too wide."], "caution": "Some of these results are doubtful; see the notes after them.", "values": {"electron_mass_mₑ": 2.1, "electron_masses_by_direction_mₑ": {"along a": 1.4, "along b": 1.5, "along c": 9.2}, "electron_mass_within_layers_mₑ": 1.5, "electron_density_of_states_mass_mₑ": 3.3, "effective_density_of_conduction_states_at_300_K_per_cm3": 1.5e+20, "conduction_bottom_at": "near k = (0, 0.25, 0)", "distance_to_the_next_conduction_band_eV": 0.0, "hole_mass_mₑ": 4.0, "hole_masses_by_direction_mₑ": {"along b": 2.4, "along a": 3.1, "along c": "over 50"}, "hole_mass_within_layers_mₑ": 2.7, "hole_density_of_states_mass_mₑ": 10, "effective_density_of_valence_states_at_300_K_per_cm3": 8e+20, "valence_top_at": "zone-boundary point k = (0.5, 0.5, 0.5)", "distance_to_the_next_valence_band_eV": 0.0}, "structure": {"cell": {"a": 5.858, "b": 5.947, "c": 14.876}, "sites": [["Pd", "4a", 0, 0, 0], ["I", "8c", 0.0355, 0.076, 0.3482], ["O", "8c", 0.1178, 0.6764, 0.6054], ["O", "8c", 0.1849, -0.0138, 0.4495], ["O", "8c", 0.2429, 0.7216, 0.2853]], "relaxed_in": "r²SCAN+rVV10", "starting_structure": "a measured one from the Crystallography Open Database"}, "ground_state": {"method": "r²SCAN+rVV10", "program": "dft", "energy_above_hull_meV_per_atom": 7, "magnetic_order": "none"}, "notes_on_the_results": {"notes": ["Holes, whose edge lies at the zone-boundary point k = (0.5, 0.5, 0.5): 2.39 mₑ along b, 3.08 along a and 160 along c, with a harmonic mean of 4.00. Within the layers the mass runs from 2.39 mₑ along b to 3.08 along a, with a harmonic mean of 2.69. Their density-of-states mass, with all bands and valleys, is 10.1 mₑ. Four bands meet at the edge, to within 5 meV.", "The gap of these bands, 1.37 eV, is well under HSE06's with spin–orbit coupling, 2.82, so their edges may be other states than the real ones, or have other shapes."], "on_the_method": {"known_error": "We have no test on bands as narrow as its holes', whose masses depend strongly on the functional, and whose real carriers often hop as small polarons."}}, "run_times": {"this_property": ["r²SCAN+rVV10 single point with band energies, 6 runs (36 atoms, 18 k-points): from 16 s (bands at 27 k-points) to 1.9 min (bands at 320 k-points) on 16 vCPUs (AMD EPYC), summing to 6.7 min.", "r²SCAN+rVV10 single point with band energies (36 atoms, 18 k-points, bands at 2 k-points): 18 s on 4 vCPUs (AMD EPYC).", "BoltzTraP2, band interpolation and Boltzmann transport (36 atoms, 12 bands, 462 irreducible k-points): 11 s on 4 vCPUs (AMD EPYC).", "Together these used 1.8 vCPU-hours."]}}